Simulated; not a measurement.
{"formula": "CsGdHgSe3", "space_group": "Cmcm", "property": "relaxed structure and ground state", "method": {"name": "PBE", "program": "dft", "in_general": "The crystal is relaxed with density functional theory in a plane-wave PAW code, using PBE, a GGA functional, with spin. DFT starts from a learned potential's guess (PET-MAD or PET-OMat) where that lies near the starting structure, and from the starting structure too where the guess goes far. A few collinear magnetic orders are tried wherever a moment survives, and the relaxation keeps the starting symmetry unless such an order lowers it. All this is at 0 K, for perfectly ordered crystals, without zero-point energy, spin–orbit coupling, a Hubbard U or long-range dispersion forces."}, "structure": {"cell": {"a": 4.343, "b": 16.359, "c": 11.242}, "sites": [["Cs", "4c", 0, 0.2555, 0.25], ["Gd", "4a", 0, 0, 0], ["Hg", "4c", 0, 0.5443, 0.25], ["Se", "4c", 0, 0.9394, 0.25], ["Se", "8f", 0, 0.3815, 0.5432]], "relaxed_in": "PBE", "starting_structure": "a measured one from the Crystallography Open Database", "before_relaxation": {"space_group": "Cmcm", "cell": {"a": 4.276, "b": 15.877, "c": 11.114}, "sites": [["Cs", "4c", 0, 0.2566, 0.25], ["Gd", "4a", 0, 0, 0], ["Hg", "4c", 0, 0.546, 0.25], ["Se", "4c", 0, 0.9392, 0.25], ["Se", "8f", 0, 0.3772, 0.544]]}}, "values": {"volume_Å3_per_atom": 33.28, "density_g_per_cm3": 6.05, "formation_energy_eV_per_atom": -1.257, "band_gap_eV": 1.32, "least_direct_gap_eV": 1.32, "magnetic_order": "antiferromagnetic", "net_spin_moment_μB_per_formula_unit": 0.0, "largest_atomic_spin_moment_μB": 6.89}, "measured": ["Measured at 153 K: a = 4.276 Å, b = 15.877 Å and c = 11.114 Å (Mitchell et al., Inorganic Chemistry, 2003; COD 4313801). The relaxed volume is 5.9% larger. In the measured cell, the relaxed fractional coordinates put every atom within 0.07 Å of its measured place."], "notes_on_the_results": {"notes": ["Relaxed CsGdHgSe₃: space group Cmcm, 12 atoms in the primitive cell, 33.28 Å³ per atom, 6.05 g/cm³", "Neighbours: Cs has 8 Se (2 at 3.71 and 6 at 3.89 Å). Gd has 6 Se (4 at 2.95 and 2 at 2.98 Å) [GdSe₆ octahedron, angles 85 to 95°]. Hg has 4 Se (2 at 2.62 and 2 at 2.77 Å) [HgSe₄ tetrahedron, angles 103 to 125°]. Se1 has 2 Hg at 2.77 Å, 2 Gd at 2.98 Å and 2 Cs at 3.71 Å. Se2 has 1 Hg at 2.62 Å, 2 Gd at 2.95 Å and 3 Cs at 3.89 Å. The shortest Gd–Hg distance is 3.62 Å.", "Formation energy: −1.257 eV per atom, from bcc Cs (space group Im-3m), hcp Gd (space group P6_3/mmc, antiferromagnetic in PBE, unlike the real metal), bcc Hg (space group Im-3m; PBE puts this form 12 meV per atom lower than α-Hg) and trigonal Se (space group P3_121).", "Magnetism: antiferromagnetic, with no net moment. Spins are opposed in all of the Gd–Gd pairs at 4.34 Å and in all at 5.62 Å. The spins form alternating (112) layers, 3.4 Å apart. The pairs that Se bridges at over 140° are Gd–Se–Gd at 5.62 Å (141°), all opposed. The moments within atomic spheres, whose radii are about 0.4 of each atom's shortest bond and so grow with it, are Gd ±6.89 μB.", "This is the lowest state found from nine collinear starts. On the structure relaxed from parallel spins, rougher runs with fewer k-points give the states these energies in meV per Gd, by the share of Gd–Gd pairs that are opposed: this order (all at 4.34 Å, all at 5.62 Å and half at 8.46 Å), −4.7; all at 4.34 Å, half at 5.62 Å and half at 8.46 Å, −4.1; all at 4.34 Å, none at 5.62 Å and half at 8.46 Å, −3.3; none at 4.34 Å, all at 5.62 Å and none at 8.46 Å, −1.7; parallel, 0. With the full k-points, and relaxed only where that promised a gain, this state lies 4.1 meV per Gd below parallel spins. Relaxing this order promised next to no gain, so its structure is the one to which the parallel start relaxed. The list leaves out further states, from −1.7 up.", "Band gap (PBE): 1.32 eV, direct. That is in the zone of the magnetic cell, which is twice as large as the crystal's primitive cell and folds its bands."]}, "run_times": {"this_calculation": ["PBE single point, 15 runs (spin-polarised): from 12 s (12 atoms, 20 k-points, light settings) to 38 s (12 atoms, 120 k-points) on 4 vCPUs (Intel Xeon), summing to 6.7 min.", "PBE single point (24 atoms, 72 k-points, spin-polarised): 40 s on 16 vCPUs (Intel Xeon).", "PBE relaxation (12 atoms, 24 k-points, spin-polarised, 6 steps): 27 s on 4 vCPUs (Intel Xeon).", "PBE single point with band energies, 2 runs (24 atoms, 72 k-points, spin-polarised): 56 s (bands at 62 k-points) and 68 s (bands at 41 k-points) on 16 vCPUs (AMD EPYC).", "Together these used 72 vCPU-minutes."]}}